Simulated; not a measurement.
{"formula": "MgAl5", "space_group": "P1", "property": "relaxed structure and formation energy", "method": {"name": "r²SCAN", "program": "dft", "known_error": "On alloys and other crystals with few anions or none in our tests, it missed measured formation enthalpies by 0.05 eV per atom and volumes by 1.5% on average. Its competing phases and elements may have used any of our builds. Put on one zero, their energies agreed within 0.13 meV per atom in nine of ten, but about one magnetic run in fifty ended in another state."}, "notes": ["A learned potential took the relaxation's first steps, and DFT finished it. No distortion of lower symmetry was looked for, except any that an order of spins or orbitals brings, so the crystal may be unstable against one.", "The hull is built from a list of measured and predicted phases of these elements, in the same method. Most of those were relaxed by a learned potential and then loosely by DFT, which in a few left the potential's cell as it was.", "The states at the Fermi level are averaged over about 0.1 eV.", "A label such as Al1 counts that element's sites, in the structure's order.", "The formation energy is relative to hcp Mg and fcc Al."], "structure": {"cell": {"a": 2.88, "b": 5.514, "c": 6.827, "alpha": 104.85, "beta": 91.24, "gamma": 103.57}, "sites": [["Mg", "1a", 0, 0, 0], ["Al", "1a", 0.2811, 0.5518, 0.0589], ["Al", "1a", 0.3349, 0.6706, 0.6613], ["Al", "1a", 0.6115, 0.2322, 0.7188], ["Al", "1a", 0.6721, 0.3445, 0.3428], ["Al", "1a", 0.9407, 0.8965, 0.3935]], "relaxed_in": "r²SCAN", "before_relaxation": {"source": "a calculated one from the Alexandria database", "space_group": "P1", "cell": {"a": 2.871, "b": 5.552, "c": 7.067, "alpha": 105.94, "beta": 90.45, "gamma": 103.45}, "sites": [["Mg", "1a", 0, 0, 0], ["Al", "1a", 0.2848, 0.5528, 0.0605], ["Al", "1a", 0.3383, 0.6734, 0.6608], ["Al", "1a", 0.6197, 0.2368, 0.7196], ["Al", "1a", 0.6755, 0.3471, 0.3423], ["Al", "1a", 0.9509, 0.8976, 0.392]]}}, "values": {"formation_energy_eV_per_atom": 0.056, "energy_above_hull_meV_per_atom": 62, "cohesive_energy_eV_per_atom": 3.22, "band_gap_eV": 0.0, "states_at_fermi_level_per_eV_per_atom": 0.38, "unenhanced_sommerfeld_coefficient_mJ_per_K2_per_mol_of_atoms": 0.9, "density_g_per_cm3": 2.61, "volume_Å3_per_atom": 16.91, "magnetic_order": "none", "dimensions_of_bonding": 3, "is_polar": true, "nearest_neighbours_Å": {"Al–Al": 2.79, "Mg–Al": 2.88}, "neighbours": {"Mg": "10 Al at 2.88 to 2.96 Å and 2 Mg at 2.88 Å [anticuboctahedron]", "Al1": "9 Al at 2.82 to 2.95 Å and 3 Mg (1 at 2.88, 1 at 2.89 and 1 at 2.95 Å) [anticuboctahedron]", "Al2": "10 Al at 2.79 to 2.95 Å and 2 Mg at 2.89 Å [anticuboctahedron]", "Al3": "10 Al at 2.79 to 2.93 Å and 2 Mg at 2.90 and 2.96 Å [anticuboctahedron]", "Al4": "10 Al at 2.79 to 2.95 Å and 2 Mg at 2.94 Å [anticuboctahedron]", "Al5": "11 Al at 2.81 to 2.95 Å and 1 Mg at 2.89 Å [anticuboctahedron]"}, "lowest_mixture_of_other_formulas": [{"formula": "MgAl2", "space_group": "P6_3/mmc", "share_of_atoms": 0.5, "formation_energy_eV_per_atom": -0.012, "structure_is_from": "the Materials Project"}, {"formula": "Al", "share_of_atoms": 0.5}], "energy_above_that_mixture_meV_per_atom": 62}, "notes_on_the_results": {"notes": ["Another structure of this formula, one built by analogy in space group Amm2, lies 4 meV per atom below the crystal, which counts as a tie, and has nearly the same volume.", "No moments survive from a start with parallel spins."]}, "run_times": {"relaxation_and_ground_state": ["The learned potential PET-MAD, first guess at the structure, which DFT may not use (6 atoms): 15 s on 4 vCPUs (AMD EPYC).", "r²SCAN single point, 2 runs (6 atoms): 12 s (360 k-points, light settings) and 14 s (96 k-points, spin-polarised) on 4 vCPUs (AMD EPYC).", "r²SCAN single point (6 atoms, 360 k-points, spin-polarised, light settings): 11 s on 16 vCPUs (AMD EPYC).", "r²SCAN relaxation, 2 runs (6 atoms): 18 s (432 k-points, 9 steps) and 33 s (960 k-points, 10 steps) on 16 vCPUs (AMD EPYC).", "r²SCAN single point with band energies (6 atoms, 490 k-points, bands at 1,174 k-points): 16 s on 16 vCPUs (AMD EPYC).", "Together these used 24 vCPU-minutes."]}}